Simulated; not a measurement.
{"formula": "CaZn2BiSb", "space_group": "P3m1", "property": "electric field gradients and quadrupole couplings", "method": {"name": "r²SCAN+rVV10", "program": "dft", "known_error": "In our tests on 74 crystals, 83 quadrupole couplings of various elements lay typically 10% from the measured ones, and within 25% four times in five, though small ones can be far off."}, "notes": ["The gradients are for atoms at rest. Vzz is the tensor's principal value of largest size. A coupling is the size of eQVzz/h, for the isotope's tabulated quadrupole moment Q (Stone, IAEA, INDC(NDS)-0833, 2021, and for Bi arXiv:2503.19488). A site's number counts its element's sites in the structure's order. The gradients are calculated with harder PAW data than usual, which can change the gradients at elements other than Bi by about a tenth.", "Spin–orbit coupling is left out, which can move the gradients at and beside Bi and Sb. In our tests it moved some heavy elements' by next to nothing, and Bi's in Bi₂Se₃ by over half."], "caution": "Some of these results are doubtful; see the notes after them.", "values": {"sites": {"Ca": {"Vzz_1e21_V_per_m2": 0.12, "asymmetry": 0.0, "isotope": "43Ca", "quadrupole_coupling_size_MHz": 0.121, "highest_NQR_line_MHz": 0.026}, "Zn1": {"Vzz_1e21_V_per_m2": 0.84, "asymmetry": 0.0, "isotope": "67Zn", "quadrupole_coupling_size_MHz": 2.47, "highest_NQR_line_MHz": 0.741}, "Zn2": {"Vzz_1e21_V_per_m2": 0.1, "asymmetry": 0.0, "isotope": "67Zn", "quadrupole_coupling_size_MHz": 0.292, "highest_NQR_line_MHz": 0.087}, "Bi": {"Vzz_1e21_V_per_m2": -2.28, "asymmetry": 0.0, "Vzz_axis": "along c (towards a neighbouring Zn)", "isotope": "209Bi", "quadrupole_coupling_size_MHz": 23.3, "highest_NQR_line_MHz": 3.88}, "Sb": {"Vzz_1e21_V_per_m2": -4.97, "asymmetry": 0.0, "isotope": "121Sb", "quadrupole_coupling_size_MHz": 65.2, "highest_NQR_line_MHz": 19.6}}}, "structure": {"cell": {"a": 4.481, "c": 7.468}, "sites": [["Ca", "1a", 0, 0, 0], ["Zn", "1b", "1/3", "2/3", 0.3602], ["Zn", "1c", "2/3", "1/3", 0.62], ["Bi", "1b", "1/3", "2/3", 0.7413], ["Sb", "1c", "2/3", "1/3", 0.2523]], "relaxed_in": "r²SCAN+rVV10", "starting_structure": "a calculated one from the Open Quantum Materials Database"}, "ground_state": {"method": "r²SCAN+rVV10", "program": "dft", "energy_above_hull_meV_per_atom": 42, "magnetic_order": "none"}, "notes_on_the_results": {"notes": ["By Löwdin's projections, Bi's p orbital along the axis of Vzz holds 1.51 electrons, and the two across it 1.48 each on average. These counts move charge from anions to cations, so they compare only between sites with like neighbours, and to about 0.03 electron. In our tests an imbalance of under 0.2 electron followed the gradient poorly.", "At Ca, Zn1, Zn2 and Sb, a coarser mesh of k-points may change the gradient by up to a quarter, or by 0.04 × 10²¹ V/m² where it is small."]}, "run_times": {"this_property": ["r²SCAN+rVV10 single point with electric field gradients, 2 runs (5 atoms, 800 eV cutoff): 29 s (1,728 k-points) and 53 s (3,564 k-points) on 16 vCPUs (AMD EPYC).", "r²SCAN+rVV10 single point (5 atoms, 847 k-points): 30 s on 4 vCPUs (AMD EPYC).", "Together these used 24 vCPU-minutes."]}}